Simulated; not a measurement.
{"formula": "MgB2C2", "space_group": "Cmce", "property": "point defect", "of": {"defect": "interstitial C"}, "method": {"name": "r²SCAN supercell at one k-point, searched from several starting structures in PBEsol, corrected for its size, and set against HSE06's band edges", "program": "VASP 6.6.1, with our DFT code for the band edges and the permittivity, and pydefect 0.10.1 for the correction", "known_error": "This sort of defect wasn't checked systematically, but donors' levels deeper than 0.1 eV were 0.4 eV from measured ones on average, and anion vacancies' 0.6 eV; formation energies were 0.5 eV off for Schottky and Frenkel pairs, nearly all in halides, and a like calculation of neutral oxygen vacancies was 0.8 eV off."}, "notes": ["Charges from +4 to −2 were calculated, in a supercell of 120 atoms whose images lie 10.3 Å apart. There, at one mean-value k-point, away from Γ, VASP relaxed 25 defect structures with PBEsol, and then, with r²SCAN, the best at each charge that the defect held. A relaxation stops, often at its first step in the second functional, once it is predicted to gain under 4 meV more in the first or 8 meV in the second, and that gain is counted. One that runs out of steps may have up to 50 meV left. The size correction (after Kumagai and Oba) uses a static permittivity of 9.4 to 14.5 by axis.", "Each charge's spin was chosen in PBEsol, at a k-point that splits degenerate levels, so a higher one may be the true one. Only its likeliest places were calculated, so a lower one may have been missed. Only the nearest neighbours are listed, so longer bonds may be left out.", "The remaining notes are on the crystal's structure and ground state.", "The gap in r²SCAN is typically 20 to 30% too narrow, by our tests."], "caution": "Some of these results are doubtful; see the notes after them.", "values": {"host_band_gap_eV": 1.89, "stable_charges": [0, -1, -2], "further_charges_may_be_stable": true, "transition_levels": [{"charges": "0/-1", "above_valence_band_eV": 0.74, "below_conduction_band_eV": 1.15}, {"charges": "-1/-2", "above_valence_band_eV": 1.21, "below_conduction_band_eV": 0.68}], "formation_energy_with_fermi_level_at_valence_band_top_eV": {"0": 3.56, "-1": 4.31, "-2": 5.51}, "formation_energy_with_fermi_level_in_mid_gap_eV": 3.36, "growth_for_these_energies": {"favours_the_defect": "most", "chemical_potentials_from_elements_at_0_K_eV": {"C": 0.0}, "in_equilibrium_with": ["elemental C"]}, "opposite_growth": {"chemical_potentials_from_elements_at_0_K_eV": {"C": -0.29}, "in_equilibrium_with": ["solid MgB₂ from the Materials Project"], "adds_to_formation_energy_eV": 0.29}, "unpaired_electrons": {"0": 0, "-1": 1, "-2": 0}, "capture_of_a_carrier": {"charge_before": 0, "captures": "electron", "zero_phonon_line_eV": 1.15, "relaxation_energy_eV": 0.21, "mean_phonon_energy_meV": 99, "huang_rhys_factor": 2.1, "classical_barrier_to_nonradiative_capture_eV": 1.04, "emission_peak_if_radiative_eV": 0.94, "emission_width_at_300_K_eV": 0.35}}, "structure": {"cell": {"a": 10.881, "b": 9.429, "c": 7.413}, "sites": [["Mg", "8d", 0.1523, 0, 0], ["Mg", "8f", 0, 0.221, 0.4893], ["B", "8e", 0.25, 0.0941, 0.25], ["B", "8f", 0, 0.0883, 0.2242], ["B", "16g", 0.1278, 0.1592, 0.7448], ["C", "8e", 0.25, 0.4267, 0.25], ["C", "8f", 0, 0.0795, 0.7696], ["C", "16g", 0.1245, 0.1746, 0.2238]], "relaxed_in": "r²SCAN", "starting_structure": "a calculated one from the Materials Project"}, "ground_state": {"method": "r²SCAN", "program": "our DFT code", "energy_above_hull_meV_per_atom": 0, "magnetic_order": "none"}, "notes_on_the_results": {"notes": ["Aligned by the mean electrostatic potential, HSE06's valence-band top lies 0.53 eV below r²SCAN's, and its conduction-band bottom 0.06 eV above r²SCAN's, whose gap is 1.31 eV with the supercell's settings. Unless it is said below, a deep level stays put while those edges move, so its depth changes by that edge's shift.", "It isn't clear whether one of its orbitals shifts with a band edge from r²SCAN to HSE06, which leaves its donor level (between 1.49 and 1.89 eV below the conduction-band bottom) unsettled.", "At a charge of +1, with one unpaired electron and 60% of the atoms' spin on five C, it has 1 C at 1.40 Å. At a charge of 0, it has 1 C at 1.44 Å and 1 B at 1.68 Å. At a charge of −1, with one unpaired electron and 37% of the atoms' spin on two C, it has 1 C at 1.48 Å and 3 B at 1.67 to 1.75 Å. At a charge of −2, it has 1 C at 1.52 Å and 3 B at 1.66 to 1.69 Å.", "At a charge of +2 it or the atoms near it can rearrange, but the best such structure that was found misses being stable by 0.42 eV where it comes nearest: it has 1 C at 1.37 Å.", "At a charge of 0 the defect can capture an electron from the conduction-band bottom, which frees 1.15 eV. The atoms then move, by 0.6 amu^½ Å in mass-weighted distance, and give 0.21 eV to phonons, so the emission peaks at 0.94 eV. Of that relaxation, 0.07 eV is the correction for the cell's size, mostly for the ions' polarisation beyond it. The motion and its forces are only those within the cell. By the forces that set off that motion, the phonons' mean energy is 99 meV, and so the Huang–Rhys factor is 2.1. That makes the band 0.34 eV wide at half its height in the cold, and 0.35 eV at 300 K. The two states' parabolas cross 1.0 eV up, which is the classical barrier to capture without light. Any error in HSE06's gap passes into these energies. Stiff modes rule the phonons' mean energy, so the Huang–Rhys factor is a lower bound. In our tests in GaN, this method's emission peaks were 0.15 to 0.9 eV too low.", "The energy at a charge of +1 turns on whether one of its orbitals shifts with a band edge from r²SCAN to HSE06, so neither that nor its levels are settled. Whether a charge more positive than 0 is stable isn't known, since that turns on an energy that this method can't give.", "These numbers aren't settled, and are only for information. With the Fermi level at the valence-band top, the formation energy came out at 3.58 eV at a charge of +2 and 3.16 eV at +1. Counted from the valence-band top, the runs put the level (+1/0) at 0.41 eV."]}, "run_times": {"this_property": ["Our DFT code, r²SCAN single point (40 atoms, 32 k-points): 12 s on 4 vCPUs (AMD EPYC).", "Our DFT code, HSE06 single point with band energies (40 atoms, 48 k-points, bands at 3 k-points): 4.1 min on 16 vCPUs (AMD EPYC).", "Our DFT code, r²SCAN single point with band energies (40 atoms, 48 k-points, bands at 4 k-points): 7 s on 16 vCPUs (AMD EPYC).", "Our DFT code, r²SCAN DFPT Γ-point phonons, permittivity and Born charges with their ground state (40 atoms, 72 k-points, further k-points of its own for the field's response): 3.1 min on 16 vCPUs (AMD EPYC).", "pydefect, finite-size charge corrections, 25 runs: 2 to 3 s each on 4 vCPUs, summing to 62 s.", "Its runs, timed or not, include those on the perfect crystal, and any on an element, but not those behind its hull of competing phases."]}}